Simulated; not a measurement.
{"formula": "TiPd2Cu2", "space_group": "C2/m", "property": "orbital make-up of the electronic states", "method": {"name": "r²SCAN, with Löwdin's projections of the states", "program": "our DFT code", "known_error": "In our tests on 61 crystals, our DFT code and VASP agreed within 0.05 eV on a centre and 1 point on a share nine times in ten, but another choice of orbitals often changes a share by 10 to 60% of itself, and typically moves a centre by 0.1 eV, or by 0.3 for an early metal's d and 0.7 for a metal's p."}, "notes": ["Our DFT code projects the states on free atoms' orbitals, made orthogonal by Löwdin's method, and our own script averages over energy, so counts and shares are approximate.", "A shell's centre is the mean energy of the middle 80% of its filled states, over all its element's atoms, and its marks are the means around their 10% and 90% points. Its count includes its share of the bonds, so a formally empty shell has one too.", "Energies are from the Fermi level, and states are counted down to −12 eV, or −17 for Ti 3d. A shell may have gaps between its marks, so its centre is a mean and needn't be a level. Weight in a distant band can pull a mark far out, and the centre too.", "Densities of states are of both spins, and are converged to about 5%, except beside narrow peaks and in dips. Those at the Fermi level are averaged over about 0.1 eV, so beside a steep edge they take in its tail.", "The rest of the states lies in shells that aren't named, such as most elements' outer s, or in no orbital, as between the atoms. Most metals' empty p shells aren't projected on, so their neighbours' counts and shares take in part of that weight."], "structure": {"cell": {"a": 8.438, "b": 3.707, "c": 5.947, "beta": 132.79}, "sites": [["Ti", "2a", 0, 0, 0], ["Pd", "4i", 0.4081, 0, 0.203], ["Cu", "4i", 0.1964, 0, 0.591]], "relaxed_in": "r²SCAN", "starting_structure": "a calculated one from the Alexandria database"}, "values": {"filled_shells": {"Ti 3d": {"electrons_per_atom": 2.8, "centre_eV": -2.29, "lower_mark_eV": -4.9, "upper_mark_eV": -0.2}, "Pd 4d": {"electrons_per_atom": 9.3, "centre_eV": -3.42, "lower_mark_eV": -5.1, "upper_mark_eV": -1.5}, "Cu 3d": {"electrons_per_atom": 9.7, "centre_eV": -2.81, "lower_mark_eV": -4.3, "upper_mark_eV": -1.7}}, "states_at_the_fermi_level_per_eV_per_atom": 0.5, "mean_states_per_eV_per_atom_in_ranges_from_the_fermi_level": {"−1.5 to 0 eV": 0.7, "−0.3 to 0 eV": 0.57, "0 to 0.3 eV": 0.48, "0 to 1.5 eV": 0.66}, "shares_at_the_fermi_level_percent": {"Ti 3d": 43, "Pd 4d": 15, "Cu 3d": 7, "the rest": 34}, "states_at_the_fermi_level_per_eV_per_atom_of_its_element": {"Ti 3d": 1.08, "Pd 4d": 0.19, "Cu 3d": 0.09}}, "ground_state": {"method": "r²SCAN", "program": "our DFT code", "energy_above_hull_meV_per_atom": 50, "magnetic_order": "none"}, "notes_on_the_results": {"notes": ["Within 1.5 eV of the Fermi level the density of states, per eV and atom and averaged over about 0.1 eV, is highest (1.66) at +1.30 eV. Within 1.5 eV of the Fermi level it is lowest (0.23) at +0.75 eV."]}, "run_times": {"this_property": ["Our DFT code, r²SCAN single point with density of states (5 atoms, 11×11×11 k-mesh, 21×21×21 k-mesh for the density of states): 21 s on 16 vCPUs (AMD EPYC)."]}}